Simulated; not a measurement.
{"formula": "Sr5In6", "space_group": "P-6m2", "property": "orbital make-up of the electronic states", "method": {"name": "r²SCAN, with Löwdin's projections of the states", "program": "our DFT code", "known_error": "In our tests on 61 crystals, our DFT code and VASP agreed within 0.05 eV on a centre and 1 point on a share nine times in ten, but another choice of orbitals often changes a share by 10 to 60% of itself, and typically moves a centre by 0.1 eV, or by 0.3 for an early metal's d and 0.7 for a metal's p."}, "notes": ["Our DFT code projects the states on free atoms' orbitals, made orthogonal by Löwdin's method, and our own script averages over energy, so counts and shares are approximate.", "A shell's centre is the mean energy of the middle 80% of its filled states, over all its element's atoms, and its marks are the means around their 10% and 90% points. Its count includes its share of the bonds, so a formally empty shell has one too.", "Energies are from the Fermi level, and states are counted down to −17 eV. A shell may have gaps between its marks, so its centre is a mean and needn't be a level. Weight in a distant band can pull a mark far out, and the centre too.", "Densities of states are of both spins, and are converged to about 5%, except beside narrow peaks and in dips. Those at the Fermi level are averaged over about 0.1 eV, so beside a steep edge they take in its tail.", "The rest of the states lies in shells that aren't named, such as most elements' outer s, or in no orbital, as between the atoms. Most metals' empty p shells aren't projected on, so their neighbours' counts and shares take in part of that weight.", "The empty d shell of Sr is projected on for the shares, and not for the counts.", "The d shell of Sr is wide enough to take in part of the neighbours' states, so its weight at the Fermi level can be too high.", "These states are calculated without spin–orbit coupling, which would split In 5p."], "structure": {"cell": {"a": 6.102, "c": 11.323}, "sites": [["Sr", "1a", 0, 0, 0], ["Sr", "2h", "1/3", "2/3", 0.3251], ["Sr", "2i", "2/3", "1/3", 0.1858], ["In", "1c", "1/3", "2/3", 0], ["In", "2g", 0, 0, 0.2861], ["In", "3k", 0.8281, 0.1719, 0.5]], "relaxed_in": "r²SCAN", "starting_structure": "a calculated one from the Alexandria database"}, "values": {"filled_shells": {"In 5s": {"electrons_per_atom": 1.3, "centre_eV": -5.19, "lower_mark_eV": -8.2, "upper_mark_eV": -2.4}, "In 5p": {"electrons_per_atom": 2.7, "centre_eV": -1.9, "lower_mark_eV": -5.9, "upper_mark_eV": -0.3}}, "states_at_the_fermi_level_per_eV_per_atom": 0.46, "mean_states_per_eV_per_atom_in_ranges_from_the_fermi_level": {"−1.5 to 0 eV": 0.63, "−0.3 to 0 eV": 0.63, "0 to 0.3 eV": 0.49, "0 to 1.5 eV": 0.49}, "shares_at_the_fermi_level_percent": {"In 5p": 52, "Sr 4d": 38, "In 5s": 4, "the rest": 6}, "states_at_the_fermi_level_per_eV_per_atom_of_its_element": {"Sr 4d": 0.39, "In 5s": 0.035, "In 5p": 0.44}}, "ground_state": {"method": "r²SCAN", "program": "our DFT code", "energy_above_hull_meV_per_atom": 79, "magnetic_order": "none"}, "notes_on_the_results": {"notes": ["Within 1.5 eV of the Fermi level the density of states, per eV and atom and averaged over about 0.1 eV, is highest (0.84) at −1.30 eV. It stays above half of that from −1.78 to −0.93 eV, which reaches beyond those 1.5 eV. Within 1.5 eV of the Fermi level it is lowest (0.23) at +0.45 eV."]}, "run_times": {"this_property": ["Our DFT code, r²SCAN single point with density of states, 2 runs (11 atoms, 196 k-points, 1,014-point k-mesh for the density of states): 34 to 38 s each on 16 vCPUs (AMD EPYC).", "Of these, the runs added for the analysis of the shells (methods run: r²SCAN) used 10 vCPU-minutes.", "Of these, the runs added for the analysis of the Fermi level (methods run: r²SCAN) used 9.1 vCPU-minutes.", "A calculation may also rest on runs that weren't added for it."]}}